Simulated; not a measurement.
{"formula": "Ba4MgSb3O12", "space_group": "Im-3m", "property": "Mössbauer parameters", "of": {"nucleus": "121Sb"}, "method": {"name": "r²SCAN", "program": "dft", "known_error": "In our tests its isomer shifts missed 16 measured ones by 0.5 mm/s on average, and its quadrupole couplings missed 83 measured ones of various elements, three of them Sb's, by 10% in the median."}, "notes": ["The parameters are for atoms at rest. Velocities are for the γ ray of 37.13 keV. The coupling is eQVzz, for the ground level's tabulated quadrupole moment Q of −543 mb (Stone, IAEA, INDC(NDS)-0833, 2021).", "The isomer shift is against InSb, from the density at the nucleus by a straight line that is fitted to the measured shifts of 16 sites. In our tests that line put InSb itself at +0.47 mm/s, and not at zero. How well it ranks similar crystals hasn't been tested.", "Spin–orbit coupling is left out, which can move the gradients at and beside Sb. In our tests it moved some heavy elements' by next to nothing, and Bi's in Bi₂Se₃ by over half."], "caution": "The crystal's structure or ground state is in some doubt; see the notes after the results.", "values": {"sites": {"Sb": {"isomer_shift_mm_per_s": 3.82, "quadrupole_coupling_mm_per_s": 8.33, "Vzz_1e21_V_per_m2": -19.0, "asymmetry": 0, "Vzz_axis": "along ⟨100⟩ (towards a neighbouring O)"}}}, "structure": {"cell": {"a": 8.264}, "sites": [["Ba", "8c", 0.25, 0.25, 0.25], ["Mg", "2a", 0, 0, 0], ["Sb", "6b", 0, 0.5, 0.5], ["O", "12d", 0.25, 0, 0.5], ["O", "12e", 0.2602, 0, 0]], "relaxed_in": "r²SCAN", "starting_structure": "a calculated one from the Alexandria database"}, "ground_state": {"method": "r²SCAN", "program": "dft", "energy_above_hull_meV_per_atom": 41, "magnetic_order": "none"}, "notes_on_the_results": {"notes": ["By Löwdin's projections, Sb's valence shell holds 1.10 s and 1.76 p electrons, of which the p orbital along the axis of Vzz holds 0.60 electrons, and the two across it 0.58 each on average. These counts move charge from anions to cations, so they compare only between sites with like neighbours, and to about 0.03 electron. In our tests an imbalance of under 0.2 electron followed the gradient poorly. In a few test crystals an s electron was worth about −19 mm/s of shift, and a p electron +1.", "The remaining notes are on the crystal's structure and ground state.", "The ground state's Fermi level lies about 1.8 eV above a gap of about 1.4 eV, with 1 electron between them for every 20 atoms.", "By the formula's charges, its Sb has a partly filled s shell, so in the real crystal those ions may split into two valences and open a gap. In our tests BaBiO₃, SrBiO₃ and BiO₂ were metals with one Bi site, but had gaps in lower forms with two."]}, "run_times": {"this_property": ["r²SCAN single point with electric field gradients (20 atoms, 9×9×9 k-mesh): 7 s on 16 vCPUs (AMD EPYC).", "r²SCAN single point with electric field gradients (20 atoms, 7×7×7 k-mesh): 9 s on 4 vCPUs (AMD EPYC).", "r²SCAN single point (20 atoms, 7×7×7 k-mesh): 12 s on 4 vCPUs (AMD EPYC).", "Together these used 3.3 vCPU-minutes."]}}